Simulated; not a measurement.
{"formula": "Ra2YbBiO6", "space_group": "Fm-3m", "property": "band gap", "method": {"name": "HSE06, without phonons or spin–orbit coupling", "program": "dft", "known_error": "We have no test on such magnets, and in our tests on 44 magnetic insulators of 3d metals HSE06 missed the measured gap by 0.7 eV on average."}, "notes": ["Whether the gap is direct is judged in the zone of the magnetic cell, which is twice as large as the crystal's primitive cell and folds its bands.", "Spin–orbit coupling, which is left out, splits a partly filled f shell, and may change this gap markedly.", "The remaining notes are on the crystal's structure and ground state.", "Nearly all the compounds of Ra from which the hull is built are copies of like elements' compounds, so a missing competing phase is likelier than usual.", "r²SCAN binds trivalent Yb too weakly, by about 0.6 eV for each Yb atom beyond its usual error, and divalent YbCl₂ by 0.4, in our tests against measurement. It also puts Yb's filled 4f levels too high, which narrows the gap of a compound of divalent Yb or closes it.", "r²SCAN can choose the wrong magnetic order, or give one to a crystal that really has none."], "caution": "The crystal's structure or ground state is in some doubt; see the notes after the results.", "values": {"band_gap_eV": 3.16, "gap_type": "direct", "least_direct_gap_eV": 3.16, "band_gap_with_spin_orbit_eV": null}, "structure": {"cell": {"a": 8.632}, "sites": [["Ra", "8c", 0.25, 0.25, 0.25], ["Yb", "4a", 0, 0, 0], ["Bi", "4b", 0.5, 0.5, 0.5], ["O", "24e", 0.2554, 0, 0]], "relaxed_in": "r²SCAN", "starting_structure": "a guess, made by putting other elements into another crystal's structure, with its cell estimated from like compounds, by learned potentials and a fit to DFT's volumes"}, "ground_state": {"method": "r²SCAN", "program": "dft", "energy_above_hull_meV_per_atom": 0, "band_gap_eV": 0.75, "band_gap_with_spin_orbit_eV": 0.58, "magnetic_order": "antiferromagnetic", "kind_of_order_is_decided_in_this_method": false}, "notes_on_the_results": {"notes": ["HSE06 with spin–orbit coupling isn't set up here for magnets. The change that the coupling makes in r²SCAN would leave a gap of 2.99 eV, but what it does to this partly filled shell there needn't hold in HSE06.", "The remaining notes are on the crystal's structure and ground state.", "The crystal's relaxation began in space group C2/m with 10 atoms in the primitive cell, and ended within 0.03 Å of the higher symmetry of space group Fm-3m.", "The magnetic order is undecided, since the lowest states are too close to rank with confidence.", "The gap depends on the order: in r²SCAN and on the same k-points, another state, with a net moment of 1.0 μB per formula unit, has a gap that is 0.13 eV narrower."]}, "run_times": {"this_property": ["HSE06 single point with band energies (20 atoms, 18 k-points, bands at 6 k-points, spin-polarised): 45 min on 32 vCPUs (Intel Xeon)."]}}